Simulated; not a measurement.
{"formula": "Ti6Ir5Pd", "space_group": "C2/m", "property": "Mössbauer parameters", "of": {"nucleus": "193Ir"}, "method": {"name": "r²SCAN", "program": "dft", "known_error": "These runs use the DFT code's usual PAW data, as the ground state did."}, "notes": ["The hyperfine field rests on the calculated magnetic order, leaves out its orbital and dipolar parts, which can be as large, and isn't given as a value. It has hardly been tested at this nucleus, and may be several times off.", "Spin–orbit coupling is left out, which can move the gradients at and beside Ir. In our tests it moved some heavy elements' by next to nothing, and Bi's in Bi₂Se₃ by over half.", "The gradients are those of the magnetic state, whose order, uneven filling of the orbitals or slight distortion can give a site a gradient or an asymmetry that the structure's symmetry forbids.", "The remaining notes are on the crystal's structure and ground state.", "r²SCAN can give a metal moments that are too large, or that the real one lacks, and can choose the wrong order."], "caution": "Some of these results are doubtful; see the notes after them.", "values": {"sites": {"Ir1": {"isomer_shift_mm_per_s": 1.67, "quadrupole_splitting_mm_per_s": -2.11, "Vzz_1e21_V_per_m2": -13.7, "asymmetry": 0.07, "Vzz_axis": "towards a neighbouring Ir", "contact_hyperfine_field_T": null}, "Ir2": {"isomer_shift_mm_per_s": 1.19, "quadrupole_splitting_mm_per_s": 0.33, "Vzz_1e21_V_per_m2": 2.03, "asymmetry": 0.66, "Vzz_axis": "along b", "contact_hyperfine_field_T": null}, "Ir3": {"isomer_shift_mm_per_s": 1.28, "quadrupole_splitting_mm_per_s": 0.2, "Vzz_1e21_V_per_m2": 1.3, "asymmetry": 0.18, "Vzz_axis": "at 71° to its shortest bond (to Ti)", "contact_hyperfine_field_T": null}}, "mean_isomer_shift_mm_per_s": 1.32}, "structure": {"cell": {"a": 13.536, "b": 5.913, "c": 4.538, "beta": 99.25}, "sites": [["Ti", "4g", 0, 0.2447, 0], ["Ti", "8j", 0.1637, 0.247, 0.6995], ["Ir", "2c", 0, 0, 0.5], ["Ir", "4i", 0.1741, 0, 0.2077], ["Ir", "4i", 0.3291, 0, 0.799], ["Pd", "2d", 0, 0.5, 0.5]], "relaxed_in": "r²SCAN", "starting_structure": "a calculated one from the Alexandria database"}, "ground_state": {"method": "r²SCAN", "program": "dft", "energy_above_hull_meV_per_atom": 18, "magnetic_order": "antiferromagnetic"}, "notes_on_the_results": {"notes": ["The parameters are for atoms at rest. Velocities are for the γ ray of 73 keV. The splitting has the sign of eQVzz, for the ground level's tabulated quadrupole moment Q of +751 mb (Stone, IAEA, INDC(NDS)-0833, 2021). A site's number counts its element's sites in the structure's order.", "At Ir1 the calculation gives a contact hyperfine field of zero.", "At Ir2, a coarser mesh of k-points changes the quadrupole splitting by 0.02 mm/s.", "At Ir2 the calculation gives a contact hyperfine field of size 7.5 T.", "At Ir3, a coarser mesh of k-points changes the quadrupole splitting by 0.02 mm/s.", "At Ir3 the calculation gives a contact hyperfine field of size 8.2 T.", "By Löwdin's projections in the DFT code, Ir1's d orbitals hold 8.05 electrons, and dxy + dx²−y² − (dxz + dyz)/2 − dz² is +0.05, with z along the axis of Vzz; Ir2's d orbitals hold 7.98 electrons, and dxy + dx²−y² − (dxz + dyz)/2 − dz² is +0.04, with z along the axis of Vzz; Ir3's d orbitals hold 7.99 electrons, and dxy + dx²−y² − (dxz + dyz)/2 − dz² is 0.00, with z along the axis of Vzz. These counts move charge from anions to cations, so they compare only between sites with like neighbours, and to about 0.03 electron. A positive imbalance makes Vzz more positive, but uneven p orbitals, which aren't counted, often outweigh it.", "The isomer shift is against Ir metal, from the density at the nucleus by a straight line that is fitted to the measured shifts of 7 sites. So few sites make the known error itself unsure, and five of them are complex ions, which we calculated in salts of our own choice."]}, "run_times": {"this_property": ["r²SCAN single point with electric field gradients (24 atoms, 525 k-points, spin-polarised): 7.6 min on 16 vCPUs (Intel Xeon).", "r²SCAN single point with electric field gradients on a coarser k-mesh as a check (24 atoms, 288 k-points, spin-polarised): 4.8 min on 16 vCPUs (Intel Xeon).", "r²SCAN single point (24 atoms, 288 k-points, spin-polarised): 1.7 min on 16 vCPUs (AMD EPYC).", "Together these used 3.8 vCPU-hours."]}}